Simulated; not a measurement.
{"formula": "Fe3ZnN", "space_group": "R-3m", "property": "magnetic moments under pressure", "method": {"name": "r²SCAN, from cells of slightly less and more volume with the shape and atoms relaxed, at 0 K", "program": "dft", "known_error": "In our tests of r²SCAN on three strongly magnetic metals, the net moment's fall with pressure was within 12% of the measured one in two of them, but three times too small in YFe₂, and in 29 crystals whose d ln m/d ln V was 1 or more, another meta-GGA found no magnetic order in half, and typically differed by a factor of two in the rest."}, "notes": ["The remaining notes are on the crystal's structure and ground state.", "r²SCAN can give a metal moments that are too large, or that the real one lacks, and can choose the wrong order."], "caution": "The crystal's structure or ground state is in some doubt; see the notes after the results.", "structure": {"cell": {"a": 5.284, "c": 6.896}, "sites": [["Fe", "9d", 0.5, 0, 0.5], ["Zn", "3b", 0, 0, 0.5], ["N", "3a", 0, 0, 0]], "relaxed_in": "r²SCAN", "starting_structure": "a calculated one, made by putting other elements into a structure from the Materials Project or the Crystallography Open Database and relaxing it with the learned potential PET-OMat"}, "values": {"log_moment_slope_with_log_volume": 0.91, "hydrostatic_bulk_modulus_GPa": 166}, "ground_state": {"method": "r²SCAN", "program": "dft", "energy_above_hull_meV_per_atom": 17, "magnetic_order": "antiferromagnetic", "kind_of_order_is_decided_in_this_method": false}, "notes_on_the_results": {"notes": ["With 2% less and more volume (steps of 0.02 in ln V), and the shape and atoms relaxed, in the same magnetic order, the pressure changes by +3.46 and −3.17 GPa, which is a bulk modulus of 166 GPa. Each 1% of volume changes a by 0.29% and c by 0.42%.", "The integral of the spin density's size, which is 1.65 μB per atom, changes by −1.86% when squeezed and by +1.79% when stretched, so d ln m/d ln V is 0.91.", "The remaining notes are on the crystal's structure and ground state.", "The crystal's relaxation began in space group Pm-3m with 5 atoms in the primitive cell, and didn't keep that symmetry.", "The magnetic order is undecided, since the lowest states are too close to rank with confidence.", "Against the structure on which the magnetic orders were first compared, the lowest one's relaxation strains the crystal by up to 4.7%."]}, "run_times": {"this_property": ["r²SCAN relaxation in a fixed cell, 5 runs (10 atoms, 1,024 k-points, spin-polarised, 1 step): 10 to 12 s each on 16 vCPUs (AMD EPYC), summing to 54 s."]}}